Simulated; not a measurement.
{"formula": "Sr(OH)Cl·4H2O", "space_group": "P-1", "property": "band gap under pressure", "method": {"name": "r²SCAN+rVV10, from cells of slightly less and more volume with the shape and atoms relaxed, at 0 K", "program": "dft", "known_error": "In our tests of r²SCAN on nine mostly stiff crystals without moments, the gap's dE/d ln V was on average 1.0 eV from the measured one and its dE/dP 7 meV per GPa, though a soft crystal's error per GPa can be many times that."}, "notes": ["Its molecules, chains or layers are only weakly bound to one another, so the modulus, and any slope per GPa, is rough.", "The remaining notes are on the crystal's structure and ground state.", "The gap in r²SCAN+rVV10 is typically 20 to 30% too narrow, by our tests."], "values": {"gap_slope_with_pressure_meV_per_GPa": 63.9, "gap_slope_with_log_volume_eV": -2.19, "least_direct_gap_slope_with_log_volume_eV": -2.41, "hydrostatic_bulk_modulus_GPa": 34.3}, "structure": {"cell": {"a": 5.94, "b": 7.181, "c": 7.618, "alpha": 89.89, "beta": 72.02, "gamma": 88.76}, "sites": [["Sr", "2i", 0.1729, 0.4488, 0.2158], ["O", "2i", 0.1449, 0.6656, 0.9354], ["O", "2i", 0.1786, 0.669, 0.4989], ["O", "2i", 0.1943, 0.3123, 0.6844], ["O", "2i", 0.4611, 0.3272, 0.903], ["O", "2i", 0.4789, 0.2997, 0.351], ["H", "2i", 0.1123, 0.7931, 0.9797], ["H", "2i", 0.1179, 0.1914, 0.7033], ["H", "2i", 0.153, 0.7935, 0.4576], ["H", "2i", 0.2947, 0.674, 0.8275], ["H", "2i", 0.3053, 0.3112, 0.5523], ["H", "2i", 0.3152, 0.682, 0.5501], ["H", "2i", 0.365, 0.3193, 0.8169], ["H", "2i", 0.4626, 0.7952, 0.1031], ["H", "2i", 0.4549, 0.1701, 0.3283], ["Cl", "2i", 0.1633, 0.0084, 0.2125]], "relaxed_in": "r²SCAN+rVV10", "starting_structure": "a calculated one from the Materials Project"}, "ground_state": {"method": "r²SCAN+rVV10", "program": "dft", "energy_above_hull_meV_per_atom": 0, "band_gap_eV": 5.28, "magnetic_order": "none"}, "notes_on_the_results": {"notes": ["With 2% less and more volume (steps of 0.02 in ln V), and the shape and atoms relaxed, the pressure changes by +0.72 and −0.65 GPa, which is a bulk modulus of 34.3 GPa. Each 1% of volume changes a by 0.20%, b by 0.52% and c by 0.27%, and the angles too.", "The r²SCAN+rVV10 gap changes by +43 meV when squeezed and by −45 meV when stretched, so dE/d ln V is −2.19 eV and dE/dP is 63.9 meV per GPa.", "The least direct gap changes by +47 meV when squeezed and by −50 meV when stretched, so its dE/d ln V is −2.41 eV and its dE/dP is 70.4 meV per GPa."]}, "run_times": {"this_property": ["r²SCAN+rVV10 relaxation in a fixed cell, 9 runs (32 atoms, 144 k-points): from 16 s (1 step) to 33 s (6 steps) on 16 vCPUs, summing to 4.1 min.", "r²SCAN+rVV10 single point with band energies, 3 runs (32 atoms, 36 k-points): from 9 s (bands at 64 k-points) to 12 s (bands at 68 k-points) on 16 vCPUs (AMD EPYC), summing to 31 s.", "Together these used 73 vCPU-minutes."]}}